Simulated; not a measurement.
{"formula": "BaZnGaGe2", "space_group": "I-4m2", "property": "relaxed structure and formation energy", "method": {"name": "r²SCAN", "program": "dft", "known_error": "On alloys and other crystals with few anions or none in our tests, it missed measured formation enthalpies by 0.05 eV per atom and volumes by 1.5% on average. Its competing phases and elements may have used any of our builds. Put on one zero, their energies agreed within 0.13 meV per atom in nine of ten, but about one magnetic run in fifty ended in another state."}, "notes": ["A learned potential took the relaxation's first steps, and DFT finished it. No distortion of lower symmetry was looked for, except any that an order of spins or orbitals brings, so the crystal may be unstable against one.", "The hull is built from a list of measured and predicted phases of these elements, in the same method. Most of those were relaxed by a learned potential and then loosely by DFT, which in a few left the potential's cell as it was.", "The states at the Fermi level are averaged over about 0.1 eV.", "The formation energy is relative to bcc Ba, hcp Zn, α-Ga and diamond Ge.", "Our list of phases has no other structure of this formula, so none was compared."], "structure": {"cell": {"a": 4.713, "c": 10.085}, "sites": [["Ba", "2a", 0, 0, 0], ["Zn", "2c", 0, 0.5, 0.25], ["Ga", "2d", 0, 0.5, 0.75], ["Ge", "4e", 0, 0, 0.372]], "relaxed_in": "r²SCAN", "before_relaxation": {"source": "a calculated one from the Alexandria database", "space_group": "I-4m2", "cell": {"a": 4.704, "c": 10.485}, "sites": [["Ba", "2a", 0, 0, 0], ["Zn", "2c", 0, 0.5, 0.25], ["Ga", "2d", 0, 0.5, 0.75], ["Ge", "4e", 0, 0, 0.3734]]}}, "values": {"formation_energy_eV_per_atom": -0.403, "energy_above_hull_meV_per_atom": 65, "cohesive_energy_eV_per_atom": 3.22, "band_gap_eV": 0.0, "states_at_fermi_level_per_eV_per_atom": 0.2, "unenhanced_sommerfeld_coefficient_mJ_per_K2_per_mol_of_atoms": 0.47, "density_g_per_cm3": 6.19, "volume_Å3_per_atom": 22.41, "magnetic_order": "none", "dimensions_of_bonding": 3, "is_polar": false, "nearest_neighbours_Å": {"Ge–Ge": 2.58, "Ga–Ge": 2.66, "Zn–Ge": 2.66, "Ba–Zn": 3.45}, "neighbours": {"Ba": "4 Zn at 3.45 Å, 4 Ga at 3.45 Å and 10 Ge (8 at 3.57 and 2 at 3.75 Å)", "Zn": "4 Ge at 2.66 Å, 4 Ga at 3.33 Å and 4 Ba at 3.45 Å", "Ga": "4 Ge at 2.66 Å, 4 Zn at 3.33 Å and 4 Ba at 3.45 Å", "Ge": "1 Ge at 2.58 Å, 2 Zn at 2.66 Å, 2 Ga at 2.66 Å and 5 Ba (4 at 3.57 and 1 at 3.75 Å)"}, "lowest_mixture_of_other_formulas": [{"formula": "BaGa2Ge2", "space_group": "Pnma", "share_of_atoms": 0.5, "formation_energy_eV_per_atom": -0.49, "structure_is_by_analogy": true}, {"formula": "BaZn2Ge2", "space_group": "I4/mmm", "share_of_atoms": 0.5, "formation_energy_eV_per_atom": -0.446, "structure_is_from": "the Materials Project"}], "energy_above_that_mixture_meV_per_atom": 65}, "notes_on_the_results": {"notes": ["No moments survive from a start with parallel spins."]}, "run_times": {"relaxation_and_ground_state": ["The learned potential PET-MAD, first guess at the structure, which DFT may not use (5 atoms): 8 s on 4 vCPUs (Intel Xeon).", "r²SCAN single point, 4 runs (5 atoms): from 6 s (288 k-points, light settings) to 12 s (864 k-points) on 4 vCPUs (AMD EPYC), summing to 34 s.", "r²SCAN relaxation, 2 runs (5 atoms, 400 k-points): 10 s (2 steps) and 17 s (7 steps) on 4 vCPUs (AMD EPYC).", "r²SCAN single point with band energies (5 atoms, 400 k-points, bands at 199 k-points): 28 s on 4 vCPUs (AMD EPYC).", "Together these used 6.5 vCPU-minutes."]}}